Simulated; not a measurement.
{"formula": "CdS", "space_group": "F-43m", "property": "a dopant's or impurity's charge states, levels and formation energy", "of": {"defect": "interstitial Pt"}, "series": ["Guests between the atoms in CdS (F-43m)", "Pt between the atoms in different crystals"], "results": {"r²SCAN": {"method": {"name": "r²SCAN supercell at one k-point, searched from several starting structures in PBEsol, corrected for its size, and set against HSE06's band edges, with the energies of the states that are stable or nearly so from a larger supercell of 128 atoms", "program": "VASP 6.6.1 for the supercells and the alignment of the band edges, and our DFT code for the host's permittivities, gap in HSE06 and competing phases, with our own scripts for the search, the relaxations and the size correction", "known_error": "As it's run here, against 10 measured levels of interstitials (all in Si or Ge), this method was 0.08 eV off on average, or 7% of the gap (18% at worst), where guessing mid-gap is 27% off. Any that it didn't find in the gap (2) count as at its edge. That passed our mark. As it's run here, against 33 measured levels of 4d and 5d metals on a site (21 in Si or Ge), this method was 0.18 eV off on average, or 14% of the gap (35% at worst), and mostly too high, where guessing mid-gap is 26% off. Any that it didn't find in the gap (5) count as at its edge. That passed our mark. The tests of the method as it's run here weren't blind: the calculation, and our rules for which values count, were refined after results on those cases had been seen, though nothing was fitted to them. Formation energies were checked only for 8 interstitial 3d metals in Si, and were 0.43 eV (16%) from measured ones on average, and mostly too low.", "formation_energies": "They are VASP's, all lowered by 0.06 eV, which is our DFT code's difference from it on single points at a charge of 0, each with its own elements. That is because VASP's PAW files here are lighter."}, "values": {"host_band_gap_in_HSE06_eV": 2.11, "stable_charges": [2, 1, 0], "further_charges_may_be_stable": true, "transition_levels": [{"charges": "+2/+1", "above_valence_band_eV": 0.35, "below_conduction_band_eV": 1.75}, {"charges": "+1/0", "above_valence_band_eV": 0.9, "below_conduction_band_eV": 1.21}], "formation_energy_with_fermi_level_at_valence_band_top_eV": {"+3": 1.11, "+2": 0.59, "+1": 0.94, "0": 1.84}, "formation_energy_with_fermi_level_in_mid_gap_eV": 1.84, "growth_for_these_energies": {"favours_the_defect": "most", "chemical_potentials_from_elements_at_0_K_eV": {"Pt": -0.14}, "in_equilibrium_with": ["solid PtCd from the Materials Project", "solid PtS from the Materials Project"]}, "unpaired_electrons": {"+2": 0, "+1": 1, "0": 0}, "capture_of_a_carrier": {"charge_before": 1, "captures": "electron", "zero_phonon_line_eV": 1.21, "relaxation_energy_eV": 0.35, "mean_phonon_energy_meV": 31, "huang_rhys_factor": 11.4, "classical_barrier_to_nonradiative_capture_eV": 0.53, "emission_peak_if_radiative_eV": 0.86, "emission_width_at_300_K_eV": 0.33}}, "bader_charges": {"method": "Bader's partition of r²SCAN's density in our DFT code, on VASP's structures and spins, in units of e. They are usually much smaller than formal charges.", "by_the_cell's_charge": {"+2": {"guest": 0.18, "nearest_neighbours": [{"element": "Cd", "count": 4, "mean_charge": 0.95, "in_the_perfect_crystal": 0.94}, {"element": "S", "count": 4, "mean_charge": -0.8, "in_the_perfect_crystal": -0.94}]}, "+1": {"guest": -0.1, "nearest_neighbours": [{"element": "Cd", "count": 1, "mean_charge": 0.88, "in_the_perfect_crystal": 0.94}, {"element": "S", "count": 2, "mean_charge": -0.7, "in_the_perfect_crystal": -0.94}]}, "0": {"guest": -0.3, "nearest_neighbours": [{"element": "Cd", "count": 1, "mean_charge": 0.86, "in_the_perfect_crystal": 0.94}, {"element": "S", "count": 2, "mean_charge": -0.81, "in_the_perfect_crystal": -0.94}]}}}, "second_code": {"method": "Our DFT code repeated the stable states in r²SCAN as single points on VASP's structures and spins, with its own PAW files and its own energies of the elements. It then searched each for a lower electronic state, with the spin free and the atoms held. The structures, the band edges, any change in a larger supercell and any hydrogen-like estimate are taken from the first calculation, so those aren't checked.", "levels_above_valence_band": {"(+2/+1)": {"VASP_eV": 0.35, "dft_eV": 0.35, "difference_as_percent_of_the_gap": -0.1}, "(+1/0)": {"VASP_eV": 0.9, "dft_eV": 0.89, "difference_as_percent_of_the_gap": -0.2}}, "formation_energy_from_the_elements_in_mid_gap": {"VASP_eV": 1.76, "dft_eV": 1.7, "difference_as_percent": -3.5}, "search_by_charge": {"+2": "It found no state more than 0.05 eV lower.", "+1": "It found no state more than 0.05 eV lower.", "0": "It found no state more than 0.05 eV lower."}}, "g0w0": {"method": "Our DFT code ran G₀W₀ from r²SCAN, without spin–orbit coupling, on the host's own cell, with a k-mesh of 4×4×4, and on the defect's closed shells, with the supercell's 54 sites and one k-point. A closed shell's quasiparticle gives the level with the atoms held, and our own code corrects that for the cell's size, taking its charge as a point. VASP's energy of the relaxation that follows is added where an electron leaves, and subtracted where one arrives. A level that takes several electrons at once is the mean of its steps. These levels weren't converged in the cell's size or checked against measurements, and a d or f level can depend strongly on the functional from which G₀W₀ starts.", "host's_gap_eV": 2.37, "levels": {"(+2/+1)": {"r²SCAN's_level_as_percent_of_HSE06's_gap": 17, "G₀W₀'s_level_above_its_valence_band_eV": 0.51, "as_percent_of_its_gap": 22, "steps": [{"from_charge": 2, "to_charge": 1, "G₀W₀'s_level_with_the_atoms_held_eV": 1.64, "r²SCAN's_relaxation_energy_eV": 1.01, "change_in_a_larger_supercell_eV": -0.12}]}, "(+1/0)": {"r²SCAN's_level_as_percent_of_HSE06's_gap": 42, "G₀W₀'s_level_above_its_valence_band_eV": 1.12, "as_percent_of_its_gap": 47, "steps": [{"from_charge": 0, "to_charge": 1, "G₀W₀'s_level_with_the_atoms_held_eV": 0.8, "r²SCAN's_relaxation_energy_eV": 0.32}]}}}}, "HSE06": {"method": {"name": "HSE06 supercell at one k-point, with the atoms relaxed from where r²SCAN left them after a search in PBEsol, and corrected for its size, with r²SCAN's changes of energy in a larger supercell of 128 atoms", "program": "Our DFT code, after the semilocal runs in VASP 6.6.1, with our own scripts for the search, the relaxations and the size correction", "known_error": "As it's run here, against 9 measured levels of interstitials (all in Si or Ge), this method was 0.13 eV off on average, or 12% of the gap (28% at worst), where guessing mid-gap is 26% off. Any that it didn't find in the gap (2) count as at its edge. That missed our pass mark, since it lacked over a fifth of the levels. It gave no value for 1 more. As it's run here, against 33 measured levels of 4d and 5d metals on a site (21 in Si or Ge), this method was 0.12 eV off on average, or 10% of the gap (32% at worst), and mostly too high, where guessing mid-gap is 26% off. Any that it didn't find in the gap (6) count as at its edge. That passed our mark. The tests of the method as it's run here weren't blind: the calculation, and our rules for which values count, were refined after results on those cases had been seen, though nothing was fitted to them."}, "values": {"host_band_gap_eV": 2.11, "stable_charges": [2, 1, 0], "further_charges_may_be_stable": true, "transition_levels": [{"charges": "+2/+1", "above_valence_band_eV": 0.31, "below_conduction_band_eV": 1.8}, {"charges": "+1/0", "above_valence_band_eV": 0.85, "below_conduction_band_eV": 1.26}], "capture_of_a_carrier": {"charge_before": 1, "captures": "electron", "zero_phonon_line_eV": 1.26, "relaxation_energy_eV": 0.42, "mean_phonon_energy_meV": 30, "huang_rhys_factor": 14.3, "classical_barrier_to_nonradiative_capture_eV": 0.41, "emission_peak_if_radiative_eV": 0.83, "emission_width_at_300_K_eV": 0.37}}}, "DD-RSH-CAM": {"method": {"name": "DD-RSH-CAM supercell at one k-point, with the atoms relaxed from where r²SCAN left them after a search in PBEsol, and corrected for its size, with r²SCAN's changes of energy in a larger supercell of 128 atoms", "program": "Our DFT code, after the semilocal runs in VASP 6.6.1, with our own scripts for the search, the relaxations and the size correction", "known_error": "As it's run here, against 9 measured levels of interstitials (all in Si or Ge), this method was 0.23 eV off on average, or 20% of the gap (54% at worst), and mostly too high, where guessing mid-gap is 26% off. Any that it didn't find in the gap (2) count as at its edge. That missed our pass mark, since it lacked over a fifth of the levels. It gave no value for 1 more. As it's run here, against 31 measured levels of 4d and 5d metals on a site (21 in Si or Ge), this method was 0.17 eV off on average, or 13% of the gap (32% at worst), and mostly too high, where guessing mid-gap is 25% off. Any that it didn't find in the gap (6) count as at its edge. That passed our mark. It gave no value for 2 more. The tests of the method as it's run here weren't blind: the calculation, and our rules for which values count, were refined after results on those cases had been seen, though nothing was fitted to them."}, "values": {"host_band_gap_eV": 2.68, "stable_charges": [2, 1, 0], "further_charges_may_be_stable": true, "transition_levels": [{"charges": "+2/+1", "above_valence_band_eV": 0.71, "below_conduction_band_eV": 1.97}, {"charges": "+1/0", "above_valence_band_eV": 1.18, "below_conduction_band_eV": 1.5}], "capture_of_a_carrier": {"charge_before": 1, "captures": "electron", "zero_phonon_line_eV": 1.5, "relaxation_energy_eV": 0.46, "mean_phonon_energy_meV": 30, "huang_rhys_factor": 15.6, "classical_barrier_to_nonradiative_capture_eV": 0.59, "emission_peak_if_radiative_eV": 1.04, "emission_width_at_300_K_eV": 0.38}}}}, "agreement": "The functionals r²SCAN, HSE06 and DD-RSH-CAM agree that this defect can turn positive (a donor level), and that it is stable at a charge of +2, +1 and 0. A level counts here however deep it is, and needn't dope the crystal. Further charges may be stable in each. Of the levels that can be compared, (+2/+1) differs most: r²SCAN, HSE06 and DD-RSH-CAM put it 17%, 15% and 26% of the way up their gaps, and differ by 11% of the gap. These results aren't independent: the hybrids start from r²SCAN's structures and spins, or from each other's, and try no other charge, and r²SCAN takes HSE06's band edges.", "formation_energy_from_the_elements_in_mid_gap": {"about": "The guest comes from its element at 0 K, and any atom that it replaces returns to its own, so no compound limits their chemical potentials. The Fermi level is in the middle of HSE06's gap, and each method has its own lowest charge there. The elements have r²SCAN's structures and magnetic orders in each method, but for weak moments and moves worth under 0.05 eV, and any change that r²SCAN found in a larger supercell is added in each. Unless it's noted otherwise, the r²SCAN and rev-vdW-DF2 values are VASP's, shifted by our DFT code's difference from it on single points in r²SCAN. The HSE06 value comes from the same code and supercells as its levels, with no dispersion forces. The rev-vdW-DF2 value comes from single points in VASP on r²SCAN's structures and spins, at each charge within 0.5 eV of the lowest in r²SCAN. HSE06's and rev-vdW-DF2's formation energies haven't been checked against measurements. HSE06's value rests on elemental Pt, and a hybrid is poorly suited to a metal with partly filled d bands.", "r²SCAN": {"program": "VASP, shifted towards our DFT code", "charge": 0, "energy_eV": 1.7}, "HSE06": {"program": "our DFT code", "charge": 0, "energy_eV": 1.53, "by_charge_with_fermi_level_at_valence_band_top_eV": {"+2": 0.37, "+1": 0.68, "0": 1.53}}, "rev-vdW-DF2": {"program": "VASP, shifted towards our DFT code", "charge": 0, "energy_eV": 1.8}, "agreement": {"on_the_sign": "they agree", "spread_eV": 0.27, "spread_as_percent_of_the_mean_size": 16}}, "explaining_quantities": {"about": "These are for the first supercell, and the charges that came out stable, except those whose energy is only an estimate. Each functional relaxes from the last one's structure, and stops once it's predicted to gain under 8 meV more (16 in r²SCAN, after its first step), so distances may be a few hundredths of an Å off its own minimum, or still the last one's. One k-point can split bonds that should be equal, by as much as 6% for a soft centre in a narrow gap, and so a splitting of that size doesn't show a real distortion. A guest's move off its site may be false too. Orbitals are Kohn–Sham ones at the supercell's one k-point, which misses the band edges, and count from that functional's own valence-band top with no correction for the cell's charge, so they aren't transition levels. The nearest atoms needn't all be bonded.", "host_band_edges_on_r²SCAN's_structure_with_the_mean_potentials_aligned": {"r²SCAN": {"valence_band_top_eV": 0.0, "conduction_band_bottom_eV": 1.53}, "HSE06": {"valence_band_top_eV": -0.39, "conduction_band_bottom_eV": 1.72}}, "host_static_permittivity_in_r²SCAN_principal_values": [9.1, 9.1, 9.1], "r²SCAN": {"moments_and_shares": "within VASP's atomic spheres", "by_charge": {"+2": {"nearest_atoms_Å": {"S": [2.47, 2.47, 2.47, 2.48], "Cd": [2.85, 2.85, 2.86, 2.86]}, "largest_move_of_a_host_atom_Å": 0.62, "the_cell's_moment_μB": 0, "highest_filled_orbital": {"eV": -0.19, "percent_on_the_guest": 2}, "lowest_empty_orbital": {"eV": 1.32, "percent_on_the_guest": 50}}, "+1": {"no_atom_moved_in_this_functional": true, "nearest_atoms_Å": {"S": [2.23, 2.24], "Cd": [2.6, 2.98]}, "largest_move_of_a_host_atom_Å": 0.83, "the_cell's_moment_μB": 1, "moment_on_the_guest_μB": 0.43, "highest_filled_orbital": {"eV": 0.02, "percent_on_the_guest": 42}, "lowest_empty_orbital": {"eV": 0.59, "percent_on_the_guest": 55}}, "0": {"no_atom_moved_in_this_functional": true, "nearest_atoms_Å": {"S": [2.28, 2.29], "Cd": [2.55, 2.99]}, "largest_move_of_a_host_atom_Å": 0.79, "the_cell's_moment_μB": 0, "highest_filled_orbital": {"eV": 0.79, "percent_on_the_guest": 60}, "lowest_empty_orbital": {"eV": 2.52, "percent_on_the_guest": 3}}}}, "HSE06": {"moments_and_shares": "Hirshfeld's and Voronoi's, in our DFT code", "by_charge": {"+2": {"nearest_atoms_Å": {"S": [2.46, 2.46, 2.46, 2.46], "Cd": [2.85, 2.85, 2.85, 2.85]}, "largest_move_of_a_host_atom_Å": 0.59, "the_cell's_moment_μB": 0, "highest_filled_orbital": {"eV": -0.21, "percent_on_the_guest": 1}, "lowest_empty_orbital": {"eV": 2.11, "percent_on_the_guest": 34}}, "+1": {"nearest_atoms_Å": {"S": [2.23, 2.24], "Cd": [2.62, 3.01]}, "largest_move_of_a_host_atom_Å": 0.82, "the_cell's_moment_μB": 1, "moment_on_the_guest_μB": 0.47, "highest_filled_orbital": {"eV": -0.05, "percent_on_the_guest": 22}, "lowest_empty_orbital": {"eV": 1.39, "percent_on_the_guest": 43}}, "0": {"nearest_atoms_Å": {"S": [2.28, 2.29], "Cd": [2.52, 3.02]}, "largest_move_of_a_host_atom_Å": 0.76, "the_cell's_moment_μB": 0, "highest_filled_orbital": {"eV": 0.65, "percent_on_the_guest": 41}, "lowest_empty_orbital": {"eV": 3.13, "percent_on_the_guest": 2}}}}, "DD-RSH-CAM": {"moments_and_shares": "Hirshfeld's and Voronoi's, in our DFT code", "by_charge": {"+2": {"nearest_atoms_Å": {"S": [2.45, 2.45, 2.45, 2.45], "Cd": [2.85, 2.85, 2.86, 2.86]}, "largest_move_of_a_host_atom_Å": 0.58, "the_cell's_moment_μB": 0, "highest_filled_orbital": {"eV": -0.22, "percent_on_the_guest": 0}, "lowest_empty_orbital": {"eV": 2.8, "percent_on_the_guest": 34}}, "+1": {"nearest_atoms_Å": {"S": [2.22, 2.23], "Cd": [2.62, 3.02]}, "largest_move_of_a_host_atom_Å": 0.81, "the_cell's_moment_μB": 1, "moment_on_the_guest_μB": 0.52, "highest_filled_orbital": {"eV": -0.09, "percent_on_the_guest": 13}, "lowest_empty_orbital": {"eV": 2.17, "percent_on_the_guest": 45}}, "0": {"nearest_atoms_Å": {"S": [2.28, 2.29], "Cd": [2.51, 3.03]}, "largest_move_of_a_host_atom_Å": 0.74, "the_cell's_moment_μB": 0, "highest_filled_orbital": {"eV": 0.55, "percent_on_the_guest": 36}, "lowest_empty_orbital": {"eV": 3.74, "percent_on_the_guest": 1}}}}}, "structure": {"host": {"relaxed_in": "r²SCAN", "relaxed_by": "our DFT code", "cell": {"a": 5.878}, "sites": [["Cd", "4a", 0, 0, 0], ["S", "4c", 0.25, 0.25, 0.25]], "starting_structure": "a measured one from the Crystallography Open Database"}, "defect_in_r²SCAN": {"supercell_vectors_Å": [[-8.816, 0.0, 8.816], [0.0, 8.816, 8.816], [-8.816, 8.816, 0.0]], "the_16_nearest_atoms_from_the_guest_by_charge_Å": {"+2": [["S", 2.47, 0.0, -0.01], ["S", -2.47, -0.01, 0.01], ["S", -0.01, 0.0, 2.47], ["S", 0.01, -0.01, -2.48], ["Cd", -1.41, 2.03, -1.42], ["Cd", 1.41, 2.03, 1.41], ["Cd", -1.42, -2.03, 1.42], ["Cd", 1.42, -2.03, -1.43], ["S", 0.0, 3.55, 0.0], ["S", 0.0, -3.55, 0.0], ["Cd", 4.19, -1.4, 1.51], ["Cd", -4.19, -1.4, -1.51], ["Cd", 1.51, -1.39, 4.2], ["Cd", -1.51, -1.4, -4.2], ["Cd", -4.21, 1.4, 1.51], ["Cd", 4.21, 1.41, -1.52]], "+1": [["S", 1.31, -0.12, 1.81], ["S", -1.82, -0.13, -1.31], ["Cd", -0.25, -2.59, 0.19], ["Cd", 2.7, 1.24, 0.03], ["Cd", -0.09, 1.24, -2.74], ["S", 1.28, 2.82, -1.32], ["Cd", -0.34, 1.29, 3.16], ["Cd", -3.22, 1.29, 0.29], ["S", -1.71, 2.77, 1.66], ["S", 1.36, -3.47, -1.4], ["Cd", -0.24, 4.23, 0.18], ["Cd", 2.71, -1.77, -2.76], ["S", -1.83, -3.47, 1.79], ["S", 4.17, -0.3, -1.31], ["S", 1.26, -0.3, -4.21], ["Cd", 2.78, -1.82, 3.13]], "0": [["S", 1.47, -0.07, 1.74], ["S", -1.76, -0.09, -1.46], ["Cd", -0.2, -2.54, 0.13], ["Cd", 2.72, 1.24, -0.04], ["Cd", -0.06, 1.24, -2.78], ["Cd", -0.27, 1.22, 3.0], ["Cd", -3.1, 1.25, 0.18], ["S", 1.33, 2.84, -1.41], ["S", -1.66, 2.78, 1.58], ["S", 1.4, -3.47, -1.47], ["Cd", -0.18, 4.22, 0.1], ["S", -1.78, -3.48, 1.71], ["Cd", 2.74, -1.77, -2.83], ["S", 4.22, -0.29, -1.4], ["Cd", 2.81, -1.79, 3.01], ["S", 1.32, -0.28, -4.29]]}}}, "notes": {"on all the methods": ["Charges from +4 to 0 were calculated, in a supercell of 54 atoms whose images lie 12.5 Å apart. There, at one mean-value k-point, away from Γ, VASP relaxed 128 defect structures with PBEsol, and then, with r²SCAN, the best at each charge that the defect held. A relaxation stops, often at its first step in the second functional, once it is predicted to gain under 4 meV more in the first or 8 meV in the second (16 after its first step), and that gain is counted. One that runs out of steps may have up to 50 meV left. The size correction (after Kumagai and Oba) uses a static permittivity of 9.1. Of the structures in PBEsol, 96 began from random places, at charges of +3, +2, +1 and 0, and eight of these came to no usable end. An earlier best structure at each such charge was also relaxed further in PBEsol, towards a tolerance of 0.2 meV. Where PBEsol left other forms near the best there, the lowest few were relaxed in r²SCAN too. Last, eight in PBEsol began from the best structure of a nearby charge. That stage, with its finds carried to nearby charges, lowered the first supercell's own state by 0.18 eV at +2. Since the first supercell's size can decide between close structures, one more of them, at a charge of +2, was relaxed in r²SCAN in a larger one too. No clearly lower state came of that.", "Only its likeliest places and some random ones were calculated, so a lower one may have been missed.", "A guest that takes a host atom's site, and leaves that atom between the others, can count as this defect too, but the search often misses such forms. The values aren't compared with those of the two as separate defects, which may cost less.", "Only the nearest neighbours are listed, so longer bonds may be left out.", "Every value leaves out spin–orbit coupling, which in r²SCAN narrows the host's gap by 0.02 eV (1%). It is strong in the 5d shell of Pt, so any level or spin that involves that shell is less sure.", "The host was relaxed with its symmetry kept. On a coarser k-mesh that both codes took, VASP's gap with the supercell's PAW files differs from our DFT code's in HSE06 by −0.006 eV (−0.3%), and in DD-RSH-CAM by +0.008 eV (+0.3%).", "DD-RSH-CAM's share of exact exchange comes from the electronic permittivity in r²SCAN, and wasn't made self-consistent. Fitted to the screening in the random-phase approximation on r²SCAN's bands, its inverse range is 1.23 Å⁻¹.", "The search can still miss a lower structure. In 91 settled defects of a random sample, twelve further random starting structures at each charge that they held lowered the least energy at some Fermi level by over 0.1 eV in 11, in r²SCAN's first supercell. The median of those falls was 0.4 eV (17% of the gap), and the largest 1.9 eV. Counting unstable charges too, 27 of 424 states fell by over 0.1 eV. This record's search had one more round than was tested there, and how often that still misses a structure wasn't measured.", "At a charge of +2, the search's last stage replaced its earlier state, for a gain of under 0.5 eV. That earlier state could still be the lower in a larger supercell or a hybrid.", "To scale any error here, 0.1 eV is 4.7% of this crystal's gap in HSE06. The tests and other runs of ours that the methods' notes cite mostly used earlier builds of the programs."], "on r²SCAN": ["Aligned by the mean electrostatic potential, HSE06's valence-band top lies 0.39 eV below r²SCAN's, and its conduction-band bottom 0.19 eV above r²SCAN's, whose gap is 1.53 eV with the supercell's settings. Unless it is said below, a deep level stays put while those edges move, so its depth changes by that edge's shift.", "With r²SCAN, VASP also relaxed the states that are stable or nearly so in a larger supercell, of 128 atoms whose images lie 16.6 Å apart, and corrected them likewise. That changed their energies by +0.10 eV at +2, −0.02 eV at +1 and −0.02 eV at 0. The results include those changes, while the structures and the relaxation that follows a capture are the first cell's. Any other charge takes the change of the nearest one that was repeated. Counting from the valence-band top, the first cell alone gave (+2/+1) at 0.47 eV; (+1/0) at 0.89 eV. A still larger cell might move (+2/+1) by up to as much again, either way.", "At a charge of +2, it has 4 S at 2.47 Å and 4 Cd at 2.85 Å. At a charge of +1, with one unpaired electron and 54% of the atoms' spin on one Pt, it has 2 S at 2.24 Å and 1 Cd at 2.60 Å, and one Cd atom has moved 0.8 Å away from it. At a charge of 0, it has 2 S at 2.28 Å and 1 Cd at 2.55 Å, and one Cd atom has moved 0.8 Å away from it.", "From its element at 0 K, whatever else that would form, it costs 0.14 eV less.", "At a charge of +1 the defect can capture an electron from the conduction-band bottom, which frees 1.21 eV. The atoms then move, by 2.6 amu^½ Å in mass-weighted distance, and give 0.35 eV to phonons, so the emission peaks at 0.86 eV. Of that relaxation, 0.14 eV is the correction for the cell's size, mostly for the ions' polarisation beyond it. The motion and its forces are only those within the cell. By the forces that set off that motion, the phonons' mean energy is 31 meV, and so the Huang–Rhys factor is 11. That makes the band 0.24 eV wide at half its height in the cold, and 0.33 eV at 300 K. The two states' parabolas cross 0.53 eV up, which is the classical barrier to capture without light. Any error in HSE06's gap passes into these energies. Stiff modes rule the phonons' mean energy, so the Huang–Rhys factor is a lower bound. This isn't the light of a transition within Pt's own d or f shells, which wasn't calculated. In our tests of an earlier version of this method in GaN, emission peaks were 0.15 to 0.9 eV too low, or 4 to 26% of its gap.", "Where Pt has a partly filled d or f shell, its levels are less sure, since r²SCAN misplaces such a shell. No run was made at a negative charge, since the search stops where PBEsol shows no level of the defect's own for more electrons, so such a state isn't ruled out.", "With the Fermi level at the valence-band top, the formation energy is 1.75 eV at a charge of +4. By these runs that charge is never stable, and in a larger cell the defect may not keep it.", "At a charge of +3, where it isn't stable, the last carriers may be the band's own, which only so small a cell holds near the defect. The size correction reaches 1.9 eV in the first supercell, so the energy at a charge of +3 is less sure. The level (+2/+1) lies inside r²SCAN's own valence band, and would leave the gap if it moved with that edge to HSE06's.", "The chemical potentials rest on energies at 0 K in r²SCAN, by our DFT code, of the elements, the host and any competing phases, each relaxed within its symmetry and searched for lower magnetic states in small cells. Those phases were picked from lists of known and predicted crystals by earlier calculations and learned potentials' estimates, so one may have been missed. Unmeasured cells that seem to be only the host with a little of the guest weren't counted."], "on HSE06": ["Our DFT code then relaxed the perfect cell and five of the defect's structures in HSE06, on the same lattice. The perfect cell's atoms hardly moved. The valence-band top is the perfect cell's highest level, moved by HSE06's step from its k-point to the true top, and the gap of 2.1 eV is HSE06's by our DFT code.", "At each structure's end our DFT code searched for a lower electronic state, with the net spin free. The atoms were held in that search, so it can miss a state that is lower only once they have moved. For the states that count it found none more than 0.03 eV lower.", "With r²SCAN, VASP also relaxed the states that are stable or nearly so in a larger supercell, of 128 atoms whose images lie 16.6 Å apart, and corrected them likewise. That changed their energies by +0.10 eV at +2, −0.02 eV at +1 and −0.02 eV at 0. HSE06 wasn't run in that cell, and its energies at those charges are given the same changes. A still larger cell might move a level by up to as much again, either way. Any other charge takes the change of the nearest one that was repeated.", "As the Fermi level rises through the gap, the defect's charge goes from +2 to +1, then 0. (+2/+1) lies 0.31 eV above the valence-band top and 1.80 eV below the conduction-band bottom. (+1/0) lies 0.85 eV above the valence-band top and 1.26 eV below the conduction-band bottom. No negative state was found to be stable in the gap.", "Counting from the valence-band top, the study from r²SCAN's energies, in the same gap, has (+2/+1) at 0.35 eV; (+1/0) at 0.90 eV.", "At a charge of +2, it has 4 S at 2.46 Å and 4 Cd at 2.85 Å. At a charge of +1, with one unpaired electron and 89% of the atoms' spin on one Pt and two S, it has 2 S at 2.23 Å and 1 Cd at 2.62 Å, and one Cd atom has moved 0.8 Å away from it. At a charge of 0, it has 2 S at 2.29 Å and 1 Cd at 2.52 Å, and one Cd atom has moved 0.8 Å away from it.", "The defect's own relaxation in HSE06 gained 0.13 eV at +4, 0.07 eV at +3, 0.01 eV at +2, 0.01 eV at +1 and 0.01 eV at 0.", "At a charge of +1 the defect can capture an electron from the conduction-band bottom, which frees 1.26 eV. The atoms then move, by 3.0 amu^½ Å in mass-weighted distance, and give 0.42 eV to phonons, so the emission peaks at 0.83 eV. Of that relaxation, 0.14 eV is the correction for the cell's size, mostly for the ions' polarisation beyond it. The motion and its forces are only those within the cell. By the forces that set off that motion, the phonons' mean energy is 30 meV, and so the Huang–Rhys factor is 14. That makes the band 0.26 eV wide at half its height in the cold, and 0.37 eV at 300 K. The two states' parabolas cross 0.41 eV up, which is the classical barrier to capture without light. Any error in HSE06's gap passes into these energies. Stiff modes rule the phonons' mean energy, so the Huang–Rhys factor is a lower bound. This isn't the light of a transition within Pt's own d or f shells, which wasn't calculated. This hybrid's light, as it's calculated here, wasn't checked against measurement.", "Where Pt has a partly filled d or f shell, its levels are less sure, since its starting structures and spins come from semilocal functionals, and a hybrid too can misplace such a shell. No run was made at a negative charge, since the search stops where PBEsol shows no level of the defect's own for more electrons, so such a state isn't ruled out."], "on DD-RSH-CAM": ["Our DFT code then relaxed the perfect cell and five of the defect's structures in DD-RSH-CAM, on the same lattice. The perfect cell's atoms hardly moved. The valence-band top is the perfect cell's highest level, moved by DD-RSH-CAM's step from its k-point to the true top, and the gap of 2.7 eV is DD-RSH-CAM's by our DFT code. DD-RSH-CAM's share of exact exchange falls from 100% at short range to 18% at long range, which is the inverse of the crystal's electronic permittivity, and is half way between at 0.4 Å.", "At each structure's end our DFT code searched for a lower electronic state, with the net spin free. The atoms were held in that search, so it can miss a state that is lower only once they have moved. For the states that count it found none more than 0.03 eV lower.", "With r²SCAN, VASP also relaxed the states that are stable or nearly so in a larger supercell, of 128 atoms whose images lie 16.6 Å apart, and corrected them likewise. That changed their energies by +0.10 eV at +2, −0.02 eV at +1 and −0.02 eV at 0. DD-RSH-CAM wasn't run in that cell, and its energies at those charges are given the same changes. A still larger cell might move a level by up to as much again, either way. Any other charge takes the change of the nearest one that was repeated.", "As the Fermi level rises through the gap, the defect's charge goes from +2 to +1, then 0. (+2/+1) lies 0.71 eV above the valence-band top and 1.97 eV below the conduction-band bottom. (+1/0) lies 1.18 eV above the valence-band top and 1.50 eV below the conduction-band bottom. No negative state was found to be stable in the gap.", "Counting from the valence-band top, the study from r²SCAN's energies, in HSE06's gap of 2.1 eV, has (+2/+1) at 0.35 eV; (+1/0) at 0.90 eV. That puts (+2/+1) 1.75 eV and (+1/0) 1.21 eV below HSE06's conduction-band bottom.", "At a charge of +2, it has 4 S at 2.45 Å and 4 Cd at 2.85 Å. At a charge of +1, with one unpaired electron and 72% of the atoms' spin on one Pt and one S, it has 2 S at 2.23 Å and 1 Cd at 2.62 Å, and one Cd atom has moved 0.8 Å away from it. At a charge of 0, it has 2 S at 2.28 Å and 1 Cd at 2.51 Å, and one Cd atom has moved 0.7 Å away from it.", "The defect's own relaxation in DD-RSH-CAM gained 0.18 eV at +4, 0.09 eV at +3, 0.02 eV at +2, 0.03 eV at +1 and 0.02 eV at 0.", "At a charge of +1 the defect can capture an electron from the conduction-band bottom, which frees 1.50 eV. The atoms then move, by 3.1 amu^½ Å in mass-weighted distance, and give 0.46 eV to phonons, so the emission peaks at 1.04 eV. Of that relaxation, 0.14 eV is the correction for the cell's size, mostly for the ions' polarisation beyond it. The motion and its forces are only those within the cell. By the forces that set off that motion, the phonons' mean energy is 30 meV, and so the Huang–Rhys factor is 16. That makes the band 0.27 eV wide at half its height in the cold, and 0.38 eV at 300 K. The two states' parabolas cross 0.59 eV up, which is the classical barrier to capture without light. Any error in DD-RSH-CAM's gap passes into these energies. Stiff modes rule the phonons' mean energy, so the Huang–Rhys factor is a lower bound. This isn't the light of a transition within Pt's own d or f shells, which wasn't calculated. This hybrid's light, as it's calculated here, wasn't checked against measurement.", "Where Pt has a partly filled d or f shell, its levels are less sure, since its starting structures and spins come from semilocal functionals, and a hybrid too can misplace such a shell. No run was made at a negative charge, since the search stops where PBEsol shows no level of the defect's own for more electrons, so such a state isn't ruled out."]}, "run_times": ["HSE06 single point, with a search for lower states, in our DFT code, 2 runs (54 to 55 atoms): 103 to 259 s each on 8 vCPUs (AMD EPYC).", "HSE06 relaxation, with a search for lower states, in our DFT code, 6 runs (54 to 55 atoms): 117 to 1,024 s each on 8 vCPUs (AMD EPYC, Intel Xeon).", "HSE06 band edges of the host in our DFT code (2 atoms): 27 s on 16 vCPUs (Intel Xeon).", "DD-RSH-CAM single point, with a search for lower states, in our DFT code, 2 runs (54 to 55 atoms): 161 to 482 s each on 8 vCPUs (AMD EPYC, Intel Xeon).", "DD-RSH-CAM relaxation, with a search for lower states, in our DFT code, 6 runs (54 to 55 atoms): 222 to 1,516 s each on 8 vCPUs (AMD EPYC, Intel Xeon).", "DD-RSH-CAM band edges of the host in our DFT code (2 atoms): 34 s on 16 vCPUs (Intel Xeon).", "HSE06 single point of a reference in our DFT code (1 atoms): 9 s on 8 vCPUs (AMD EPYC).", "r²SCAN single point, with a search for lower states, in our DFT code, 4 runs (54 to 55 atoms): 58 to 149 s each on 8 vCPUs (AMD EPYC, Intel Xeon).", "r²SCAN single point of a reference in our DFT code (1 atoms): 3 s on 8 vCPUs (AMD EPYC).", "G₀W₀ of the host in our DFT code (2 atoms): 11 s on 16 vCPUs (AMD EPYC).", "G₀W₀ of a doped supercell in our DFT code, 2 runs (55 atoms): 95 to 150 s each on 16 vCPUs (AMD EPYC, Intel Xeon)."]}